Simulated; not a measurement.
{"formula": "Tl3OCl", "space_group": "P6_3/mmc", "property": "orbital make-up of the electronic states", "method": {"name": "r²SCAN+rVV10, with Löwdin's projections of the states", "program": "our DFT code", "known_error": "In our tests on 61 crystals, our DFT code and VASP agreed within 0.05 eV on a centre and 1 point on a share nine times in ten, but another choice of orbitals often changes a share by 10 to 60% of itself, and typically moves a centre by 0.1 eV, or by 0.3 for an early metal's d and 0.7 for a metal's p."}, "notes": ["Our DFT code projects the states on free atoms' orbitals, made orthogonal by Löwdin's method, and our own script averages over energy, so counts and shares are approximate.", "A shell's centre is the mean energy of the middle 80% of its filled states, over all its element's atoms, and its marks are the means around their 10% and 90% points. Its count includes its share of the bonds, so a formally empty shell has one too.", "What a shell has below the lowest energy that is counted, as in the 2s bands of N, O and F, is left out, so its count can be short.", "Energies are from the valence-band top, and states are counted down to −12 eV, or −17 for Tl 6s. A shell may have gaps between its marks, so its centre is a mean and needn't be a level. Weight in a distant band can pull a mark far out, and the centre too.", "The shares of the highest filled and the lowest empty state are means over any states that are degenerate with them. Those within 0.3 eV can differ, since a flatter band nearby can outweigh that state.", "The rest of the states lies in shells that aren't named, such as most elements' outer s, or in no orbital, as between the atoms.", "These states are calculated without spin–orbit coupling, which would split Tl 6p.", "The remaining notes are on the crystal's structure and ground state.", "The gap in r²SCAN+rVV10 is typically 20 to 30% too narrow, by our tests.", "With spin–orbit coupling a gap in r²SCAN+rVV10 is usually too narrow, so it needn't be nearer the real one than the gap without."], "values": {"filled_shells": {"Tl 6s": {"electrons_per_atom": 1.7, "centre_eV": -4.17, "lower_mark_eV": -6.2, "upper_mark_eV": -0.8}, "Tl 6p": {"electrons_per_atom": 0.8, "centre_eV": -3.4, "lower_mark_eV": -6.3, "upper_mark_eV": -0.9}, "O 2p": {"electrons_per_atom": 4.9, "centre_eV": -2.27, "lower_mark_eV": -5.7, "upper_mark_eV": -0.6}, "Cl 3p": {"electrons_per_atom": 5.5, "centre_eV": -2.61, "lower_mark_eV": -3.8, "upper_mark_eV": -1.6}}, "shares_within_0.3_eV_of_the_valence_band_top_percent": {"O 2p": 44, "Tl 6s": 34, "Tl 6p": 12, "Cl 3p": 8, "the rest": 1}, "shares_within_0.3_eV_of_the_conduction_band_bottom_percent": {"Tl 6p": 77, "O 2p": 7, "Tl 6s": 4, "Cl 3p": 2, "the rest": 10}, "shares_of_the_highest_filled_state_percent": {"O 2p": 43, "Tl 6s": 34, "Cl 3p": 13, "Tl 6p": 9, "the rest": 1}, "shares_of_the_lowest_empty_state_percent": {"Tl 6p": 84, "Tl 6s": 5, "the rest": 12}}, "structure": {"cell": {"a": 6.866, "c": 6.231}, "sites": [["Tl", "6h", 0.8334, 0.6668, 0.25], ["O", "2a", 0, 0, 0], ["Cl", "2c", "1/3", "2/3", 0.25]], "relaxed_in": "r²SCAN+rVV10", "starting_structure": "a calculated one from the Open Quantum Materials Database"}, "ground_state": {"method": "r²SCAN+rVV10", "program": "our DFT code", "energy_above_hull_meV_per_atom": 34, "magnetic_order": "none"}, "run_times": {"this_property": ["Our DFT code, r²SCAN+rVV10 single point with density of states (10 atoms, 100 k-points, 900-point k-mesh for the density of states): 20 s on 16 vCPUs (Intel Xeon)."]}}